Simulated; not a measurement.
{"formula": "BaCrTeO6", "space_group": "C2", "property": "magnetocrystalline anisotropy and orbital moments", "method": {"name": "r²SCAN with spin–orbit coupling, in the projected form, by second variation", "program": "dft", "known_error": "Our tests hardly cover such a crystal, and so don't give its error. r²SCAN has no unique form for spins that can tilt. On 60 random magnets with small cells, in the DFT code but with older PAW data and coarser k-meshes, the spin–orbit part in its multicollinear form, which we trust less, differed from the projected form's by a median of 21%, and had the other sign for 6. In the projected form, second variation came within 10% of self-consistent runs for 56 of the 58 of those that had both."}, "notes": ["These values belong to the calculated collinear order, which may well not be the real one, and another order would have others.", "In the calculated order, spins are opposed in half of the Cr–Cr pairs at 5.12 Å and in all at 5.22 Å. The real crystal's pattern can be another.", "The anisotropy is for 0 K, and includes the dipolar energy. We haven't tested the orbital moments against measurements.", "An element's sites are numbered as they come in the structure.", "The remaining notes are on the crystal's structure and ground state.", "r²SCAN can choose the wrong magnetic order, or give one to a crystal that really has none."], "caution": "Some of these results are doubtful; see the notes after them.", "values": {"anisotropy_constant_MJ_per_m3": 0.031, "anisotropy_energy_meV_per_magnetic_atom": 0.026, "easy_axis": "[0.36 0.07 1]", "hard_axis": "[1 0 −0.28]", "direction_is_clear_of_the_known_error": false, "orbital_moments_μB": {"spins along [0.36 0.07 1]": {"Cr": -0.031}, "spins along [−0.06 1 −0.14]": {"Cr": -0.029}}}, "structure": {"cell": {"a": 5.215, "b": 8.814, "c": 5.781, "beta": 91.28}, "sites": [["Ba", "2a", 0, 0, 0], ["Cr", "2b", 0, 0.6728, 0.5], ["Te", "2b", 0, 0.3308, 0.5], ["O", "4c", 0.1094, 0.4986, 0.6883], ["O", "4c", 0.1949, 0.1919, 0.6893], ["O", "4c", 0.1955, 0.7982, 0.6893]], "relaxed_in": "r²SCAN", "starting_structure": "a calculated one from the Alexandria database"}, "ground_state": {"method": "r²SCAN", "program": "dft", "energy_above_hull_meV_per_atom": 30, "magnetic_order": "antiferromagnetic"}, "notes_on_the_results": {"notes": ["These values may be far off, even in sign, since it is an insulator whose Cr has 2 of one spin's d orbitals, and none of the other's, over 80% full.", "Spin–orbit coupling is added to the collinear state by second variation. In r²SCAN the spin moments within atomic spheres are Cr ±1.63, O3 ±0.05 μB. Without spin–orbit coupling, and on a rough k-mesh, the gap is about 1.0 eV.", "The easiest direction comes out as [0.36 0.07 1]. Spins along [−0.06 1 −0.14] cost 0.0259 meV per magnetic atom more, and along [1 0 −0.28], the hardest, 0.1988. The barrier between the first two is K = 0.0312 MJ/m³, to within about 0.0001 from the k-points and their smearing. K is less than semilocal functionals usually miss by in an insulator, so which direction is easier isn't settled. The order has less symmetry than the crystal, and this is for the domain whose spins are reversed by the shortest step along [1 −1 0] and kept by that along [110].", "In meV per magnetic atom, the energy along [−0.06 1 −0.14] less that along [0.36 0.07 1] is made of +0.0269 from spin–orbit coupling in second variation and −0.0010 from the dipolar fields between the atoms (without a sample's shape). Half the change in each element's spin–orbit energy is Ba +0.0023, Cr +0.0344, Te −0.0024, O −0.0073. That splits what two elements cause together equally between them, and would add up to the first part if second order were exact.", "Orbital moments are means over a site's atoms, projected on orthogonalised (Löwdin) atomic orbitals, in second variation, and positive where parallel to the atom's spin.", "The dipolar part is summed over the spin density of the run without spin–orbit coupling. It leaves out each atom's field on itself, taking an atom to be all the points that lie nearest to it. With touching spheres as the atoms, it would be +0.0000 meV per magnetic atom, in place of −0.0010.", "In its projected form, r²SCAN sees the spin density only along the direction that is being tested, so a tilt of the spins away from that direction has no exchange field.", "The finest k-mesh has 576 points, with a smearing of 0.05 eV. The directions are compared by their free energies at that smearing. The PAW data and the cutoff, of 594 eV, are the defaults of the DFT code.", "The remaining notes are on the crystal's structure and ground state.", "Without a U, the gap in r²SCAN of a compound with moments on an open d shell can be several times too narrow."]}, "run_times": {"this_property": ["r²SCAN single point (18 atoms, 72 k-points, spin-polarised): 44 s on 8 vCPUs (Intel Xeon).", "NumPy and SciPy, dipolar sum over the spin density: 10 s on 8 vCPUs (Intel Xeon).", "r²SCAN single point with force-theorem magnetic anisotropy, continued from the converged state (18 atoms, 72 k-points, 576-point k-mesh for the non-self-consistent bands, spin-polarised): 15 min on 8 vCPUs (Intel Xeon).", "Together these used 2.1 vCPU-hours."]}}